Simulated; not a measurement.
{"formula": "Sc2TaPt9", "space_group": "P4/mmm", "property": "Bader charges", "method": {"name": "r²SCAN, with Bader's analysis of the density", "program": "our DFT code", "known_error": "In our tests on over 100 crystals, our DFT code's and VASP's mean charges of an element differed by 0.01 e in the median, and by about 0.3 e at most, in perchlorates, where our DFT code's match a calculation with all the electrons."}, "notes": ["Sites are numbered by element in the order of the structure's list, and are given only where an element's atoms differ by 0.05 e or more.", "A Bader charge is not an oxidation state: in a salt it's usually smaller, and in an alloy it also counts how the atoms share the space.", "Our own script averages the atoms' charges, and gives any maximum of the density on a bond between two like atoms of a non-metal or metalloid to those atoms.", "Electrons between the atoms, as in an electride, count as an atom's unless the density has a maximum there.", "The values leave out spin–orbit coupling."], "values": {"mean_charges_e": {"Sc": 1.72, "Ta": 1.88, "Pt": -0.59}, "charges_of_unlike_sites_e": {"Pt1": -0.55, "Pt2": -0.61, "Pt3": -0.61, "Pt4": -0.59}, "mean_basin_volumes_Å3": {"Sc": 9.2, "Ta": 11.6, "Pt": 17.6}}, "structure": {"cell": {"a": 3.978, "c": 11.92}, "sites": [["Sc", "2g", 0, 0, 0.3372], ["Ta", "1a", 0, 0, 0], ["Pt", "1c", 0.5, 0.5, 0], ["Pt", "2e", 0, 0.5, 0.5], ["Pt", "2h", 0.5, 0.5, 0.3309], ["Pt", "4i", 0, 0.5, 0.1613]], "relaxed_in": "r²SCAN", "starting_structure": "a calculated one from the Alexandria database"}, "ground_state": {"method": "r²SCAN", "program": "our DFT code", "energy_above_hull_meV_per_atom": 0, "magnetic_order": "none"}, "run_times": {"this_property": ["Our DFT code, r²SCAN single point with Bader charges (12 atoms, 486 k-points): 25 s on 4 vCPUs (AMD EPYC)."]}}